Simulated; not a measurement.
{"formula": "Cs2NbTe3", "space_group": "Cmcm", "property": "refractive index and optical absorption", "method": {"name": "r²SCAN+rVV10 by independent particles, moved to HSE06's gap, without excitons, local fields, phonons or spin–orbit coupling", "program": "dft", "known_error": "We have no test on magnets, and in our tests on 54 other crystals with direct gaps over 1.2 eV, it missed the refractive index measured below the gap by 3% on average."}, "notes": ["In a magnet one shift for all transitions is crude, and those within an ion's own shell, which colour many such crystals, are missing. If p, d or f levels of Te form a band edge, spin–orbit coupling mixes them, which can brighten a weak or forbidden transition, though not one that parity forbids, and can shrink the spread between polarisations.", "Spin–orbit coupling, which is left out, may change the gap and this spectrum.", "The onsets share the error of HSE06's gap. In our one test on a magnet of a 4d or 5d metal HSE06's gap was about 2 eV wider than the measured one, and in 44 magnetic insulators of 3d metals it missed by 0.7 eV on average.", "Coordinates of k are in the reciprocal axes of the conventional cell.", "The remaining notes are on the crystal's structure and ground state.", "Without a U, the gap in r²SCAN+rVV10 of a compound with moments on an open d shell can be several times too narrow.", "r²SCAN+rVV10 can choose the wrong magnetic order, or give one to a crystal that really has none."], "caution": "Some of these results are doubtful; see the notes after them.", "structure": {"cell": {"a": 13.179, "b": 10.24, "c": 7.593}, "sites": [["Cs", "8g", 0.1543, 0.1746, 0.25], ["Nb", "4c", 0, 0.5915, 0.25], ["Te", "4c", 0, 0.8476, 0.25], ["Te", "8e", 0.362, 0, 0]], "relaxed_in": "r²SCAN+rVV10", "starting_structure": "a calculated one from the Open Quantum Materials Database"}, "values": {"refractive_index_at_long_wavelengths": 2.47, "electronic_permittivity": 6.12, "refractive_index_at_589_nm": 2.69, "refractive_index_at_589_nm_by_polarisation": {"along a": 2.53, "along b": 2.64, "along c": 2.89}, "birefringence_at_long_wavelengths": 0.399, "birefringence_at_589_nm": 0.363, "abbe_number": null, "onset_of_direct_absorption_at_1_per_μm_eV": 1.67, "onset_above_band_gap_eV": 0.29, "onset_of_direct_absorption_at_10_per_μm_eV": 1.79, "direct_absorption_at_589_nm_per_μm": 4.6, "efficiency_of_an_ideal_solar_cell_0.5_μm_thick_by_direct_absorption_percent": 24.3}, "ground_state": {"method": "r²SCAN+rVV10", "program": "dft", "energy_above_hull_meV_per_atom": 57, "magnetic_order": "ferromagnetic", "kind_of_order_is_decided_in_this_method": false}, "notes_on_the_results": {"notes": ["Every transition is moved up by 0.75 eV, which makes the least direct gap 1.55 eV, as in HSE06. The band gap in HSE06 is 1.38 eV, and without phonons nothing is absorbed between the two.", "The transition across r²SCAN+rVV10's least direct gap, at the zone-boundary point k = (1, 0, 0), is weak: its Kane energy 2|p|²/m is 0.03 eV, as a mean over polarisations (0.00 along a, 0.09 along b and 0.00 along c). The first transition at that point whose mean Kane energy is 1 eV or more lies 0.55 eV higher.", "Some polarisation reaches 1 per μm at 1.64 eV, and at 1.98 eV all of them do, a spread of 0.34 eV. By axis, it is first reached at 1.98 eV along a, 1.72 eV along b and 1.64 eV along c.", "Up to 9 eV, the mean ε₂, smoothed by 0.1 eV, has peaks of 3.1 at 1.9 eV, 6.6 at 3.6 eV, 5.0 at 5.1 eV and 6.0 at 6.7 eV.", "Light of 589 nm lies above the direct gap, so the index there is the real part of a complex one, which we haven't tested and which can change fast with the wavelength. The mean index rises by 0.2745 from 656 to 486 nm, for an Abbe number of 6.2, which doesn't count, since the crystal absorbs at or near those wavelengths.", "Sunlight (AM1.5G) offers 33.7 mA/cm² above the band gap of 1.38 eV, of which a film 500 nm thick on a mirror, with no reflection at its front, absorbs 24.5 by direct transitions. With only the radiative loss of a perfect absorber with that gap, a film's efficiency would be 24.3%.", "The remaining notes are on the crystal's structure and ground state.", "The magnetic order is undecided, since the lowest states are too close to rank with confidence."]}, "run_times": {"this_property": ["HSE06 single point with band energies (12 atoms, 3×3×3 k-mesh, bands at 5 k-points, spin-polarised): 54 s on 16 vCPUs (AMD EPYC).", "r²SCAN+rVV10 single point with independent-particle optics (12 atoms, 96 k-points, 48-point k-mesh for the optics, 175 bands, k·p interpolation between the k-points, spin-polarised): 64 s on 16 vCPUs (Intel Xeon).", "r²SCAN+rVV10 single point with independent-particle optics (12 atoms, 96 k-points, 1 k-point for the optics, 33 empty bands, spin-polarised): 77 s on 16 vCPUs (Intel Xeon).", "Together these used 52 vCPU-minutes."]}}